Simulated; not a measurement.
{"formula": "Ag2SiSe3", "space_group": "Cmc2_1", "property": "electronic permittivity and Born charges", "method": {"name": "HSE06 perturbation theory, with the ions held, on the structure from r²SCAN+rVV10", "program": "dft", "known_error": "In our tests of HSE06 on 19 crystals without moments, the electronic permittivity was typically 2% from the measured one, and at worst 35% too low."}, "notes": ["The indices and the reflectance, at normal incidence, hold well below the gap and above the vibrations, and the polarisability is by Clausius and Mossotti's relation. A single permittivity is a mean over directions, and the single index and the reflectance follow from the mean electronic permittivity. The principal indices are listed lowest first, and the birefringence is their spread.", "Tensors have x along a and y in the plane of a and b, and a Born tensor is that of the atom at its site's listed position, with a row for each direction of the field. An element's sites are numbered in the structure's order.", "The structure's stability wasn't tested in HSE06.", "The remaining notes are on the crystal's structure and ground state.", "r²SCAN+rVV10 puts Cu's and Ag's filled d levels too high, so such a compound's gap is typically 0.6 to 1.1 eV too narrow, and can close."], "caution": "Some of these results are doubtful; see the notes after them.", "structure": {"cell": {"a": 11.922, "b": 7.333, "c": 6.635}, "sites": [["Ag", "8b", 0.1435, 0.1347, 0], ["Si", "4a", 0, 0.3433, 0.4625], ["Se", "4a", 0, 0.3645, 0.8232], ["Se", "8b", 0.1601, 0.2025, 0.3851]], "relaxed_in": "r²SCAN+rVV10", "starting_structure": "a calculated one, made by putting other elements into a structure from the Materials Project or the Crystallography Open Database and relaxing it with the learned potential PET-OMat"}, "values": {"electronic_permittivity": 6.92, "refractive_index": 2.63, "principal_refractive_indices": [2.573, 2.612, 2.704], "birefringence": 0.131, "reflectance_below_the_gap": 0.202, "electronic_polarisability_Å3_per_formula_unit": 23.0, "electronic_permittivity_tensor": [[6.62, 0, 0], [0, 6.82, 0], [0, 0, 7.31]], "born_charges_e": [{"site": "Ag", "mean": 1.17, "tensor": [[1.13, 0.08, -0.08], [0.04, 1.19, 0.01], [-0.05, 0.06, 1.18]]}, {"site": "Si", "mean": 2.86, "tensor": [[2.73, 0, 0], [0, 2.79, 0.44], [0, -0.35, 3.08]]}, {"site": "Se1", "mean": -1.8, "tensor": [[-0.74, 0, 0], [0, -2.04, -0.87], [0, -0.74, -2.62]]}, {"site": "Se2", "mean": -1.7, "tensor": [[-2.12, 0.4, 0.23], [0.56, -1.56, -0.21], [0.21, -0.15, -1.4]]}]}, "ground_state": {"method": "r²SCAN+rVV10", "program": "dft", "energy_above_hull_meV_per_atom": 40, "magnetic_order": "none"}, "notes_on_the_results": {"notes": ["Those differ slightly, which adds to the error of any difference between the runs, and can by itself fail a check.", "The field's k-mesh was a little too coarse. So HSE06's response is corrected by two thirds of the change that r²SCAN shows from that mesh to a converged one, since HSE06's electronic permittivity changed by about that share in our tests. Uncorrected, the mean electronic permittivity is 6.71.", "Where the gap without exact exchange is narrow or closed, as it is here, HSE06's electronic permittivity can be far off.", "The remaining notes are on the crystal's structure and ground state.", "Another structure of this formula, one built by analogy with a form of Ag₂SiS₃, in space group P2_1/c, lies 18 meV per atom below the crystal."]}, "run_times": {"this_property": ["HSE06 single point (12 atoms, 36 k-points): 37 s on 16 vCPUs (AMD EPYC).", "HSE06 DFPT permittivity and Born charges with their ground state (12 atoms, 36 k-points): 18 min on 32 vCPUs (AMD EPYC).", "r²SCAN DFPT permittivity and Born charges with their ground state (12 atoms, 36 k-points): 2.6 min on 16 vCPUs (AMD EPYC).", "r²SCAN DFPT permittivity and Born charges with their ground state (12 atoms, 96 k-points, 600-point k-mesh for the density and further k-points of its own for the field's response): 4.4 min on 16 vCPUs (AMD EPYC).", "Together these used 12 vCPU-hours."]}}